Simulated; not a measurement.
{"material": "amorphous Zn₀.₆Hf₀.₄O₁.₄ on GaN", "family": "amorphous insulators on GaN and silicon carbide", "design": {"channel": "GaN", "host": "Zn", "guest": "Hf", "share": 0.4, "nitrogen": 0}, "what": "one cell of amorphous Zn₀.₆Hf₀.₄O₁.₄", "formula": "Hf20Zn30O70", "method": "Quenched from the melt with the learned potential PET-MAD, which also gave the vibrations, and relaxed with its cell in r²SCAN (our DFT code). The gap with vibrations is from one snapshot, so its difference from the gap at rest is noisy. A gap is at Γ. It passes over one filled level for every 20 anions, and up to as many empty ones that are spread over fewer than ten atoms. The optical permittivity is from r²SCAN in VASP.", "check_against_measurements": {"summary": "Barriers for holes were compared with 18 photoemission values from three groups, mostly of simple oxides on GaN. A change of insulator within one group's values was 0.63 eV off, against 1.03 eV for predicting no change, but among the metal oxides alone it was hardly better than predicting no change. Barriers for electrons failed the same check (1.6 eV off, no better than no change), and oxynitrides, the interface's own dipole and the other properties are unchecked.", "properties": {"barrier for holes": {"bar": "missed, with an error in a change of 0.63 eV, where 0.5 was allowed and predicting no change gives 1.03", "least_change_taken_as_resolved": "0.65 eV"}}, "failed": {"barrier for electrons": "an error in a change of 1.63 eV, against a bar of 0.50 and 1.60 for predicting no change"}}, "known_limit": "Against 12 measured cases on GaN and SiC, ten of this method's conduction edges were within about 0.8 eV, as often high as low. MgO's was about 3 eV too low, and that of an oxide of Al and Ti 1.5 eV too high. So a change in the barrier for electrons between insulators was no better than predicting none.", "caveats": ["By our own rule, a cell is partly crystallised if its cations' strongest Bragg peak is over half a perfect crystal's. Glassy ones have 0.15 to 0.4 of it, and some lie between.", "The hybrid's gaps of these glasses can miss those of real films by about 2 eV either way. Silica's is 9.9 eV against a measured 8.9 (Afanas'ev and Stesmans, 2000), and MgO's barriers on GaN are 2.3 eV for holes and 0.1 for electrons, against a measured 1.2 and 2.8 (Supardan and colleagues, 2019)."], "quench_ps": 15.3, "partly_crystallised": false, "density_g_cm3": 7.629, "optical_permittivity_zz": 4.159, "gap_ev": {"r2scan": 2.914, "hse06": 4.085, "dielectric_dependent_pbe0": 4.73, "dielectric_dependent_pbe0_with_vibrations": 4.479}, "cations": {"Hf": {"anions_around": 6.5, "median_bond_angstrom": 2.118}, "Zn": {"anions_around": 4.167, "median_bond_angstrom": 1.988}}, "largest_force_left_ev_angstrom": 0.042, "structure_from_learned_potential": {"lattice_angstrom": [[11.319, 0.0, 0.0], [0.0, 11.319, 0.0], [0.0, 0.0, 11.319]], "sites_fractional": [["O", 0.2862, 0.2225, 0.9384], ["Hf", 0.2829, 0.0691, 0.3784], ["O", 0.672, 0.3069, 0.578], ["O", 0.2859, 0.6919, 0.8394], ["Hf", 0.7546, 0.0136, 0.089], ["O", 0.8772, 0.3973, 0.8448], ["Hf", 0.7168, 0.5165, 0.1677], ["Zn", 0.1836, 0.6288, 0.3621], ["O", 0.865, 0.8766, 0.1232], ["Hf", 0.8813, 0.062, 0.5889], ["O", 0.7622, 0.4174, 0.3305], ["O", 0.5729, 0.6764, 0.8713], ["O", 0.2927, 0.7106, 0.2277], ["Zn", 0.9839, 0.0711, 0.8512], ["O", 0.7704, 0.7098, 0.668], ["O", 0.2214, 0.912, 0.4588], ["O", 0.9934, 0.3166, 0.3134], ["O", 0.5805, 0.0258, 0.663], ["Zn", 0.8005, 0.9607, 0.3642], ["Zn", 0.9613, 0.8466, 0.9889], ["O", 0.1623, 0.9811, 0.0279], ["O", 0.6781, 0.9484, 0.2497], ["O", 0.321, 0.436, 0.2192], ["O", 0.6453, 0.9201, 0.9524], ["O", 0.9253, 0.2374, 0.5476], ["Hf", 0.9403, 0.4854, 0.3659], ["Zn", 0.8412, 0.2813, 0.9661], ["Zn", 0.1542, 0.1488, 0.0269], ["Hf", 0.1576, 0.9654, 0.618], ["Hf", 0.2175, 0.8637, 0.8739], ["O", 0.8444, 0.7313, 0.904], ["Zn", 0.9774, 0.1404, 0.3078], ["O", 0.708, 0.523, 0.9927], ["Hf", 0.1021, 0.2555, 0.5992], ["Zn", 0.6465, 0.7821, 0.2858], ["O", 0.5578, 0.0745, 0.1124], ["O", 0.1844, 0.3562, 0.4793], ["Zn", 0.2868, 0.448, 0.7593], ["O", 0.1862, 0.4589, 0.9091], ["Zn", 0.5464, 0.0544, 0.2839], ["O", 0.3597, 0.8531, 0.9985], ["O", 0.4641, 0.0386, 0.4411], ["O", 0.0426, 0.8957, 0.8297], ["Zn", 0.6912, 0.7508, 0.9855], ["O", 0.3186, 0.9523, 0.2458], ["Zn", 0.4195, 0.6985, 0.9439], ["O", 0.6206, 0.3424, 0.1408], ["Zn", 0.0008, 0.3603, 0.134], ["O", 0.4871, 0.7624, 0.6451], ["Hf", 0.5487, 0.2279, 0.0133], ["Zn", 0.1286, 0.6209, 0.8823], ["O", 0.1495, 0.1464, 0.2904], ["O", 0.443, 0.5311, 0.7037], ["O", 0.8389, 0.13, 0.1988], ["O", 0.8655, 0.49, 0.5368], ["Zn", 0.5442, 0.3771, 0.7069], ["Zn", 0.9037, 0.752, 0.2286], ["O", 0.7323, 0.0646, 0.4886], ["O", 0.07, 0.8139, 0.2628], ["O", 0.2083, 0.5474, 0.6481], ["O", 0.3479, 0.2424, 0.3548], ["O", 0.8758, 0.5864, 0.235], ["Hf", 0.1874, 0.3321, 0.3], ["Zn", 0.3532, 0.8162, 0.3669], ["O", 0.9537, 0.0173, 0.4224], ["O", 0.8066, 0.9462, 0.7105], ["O", 0.8517, 0.004, 0.9308], ["Zn", 0.8259, 0.5572, 0.8726], ["Zn", 0.7961, 0.6625, 0.5026], ["O", 0.2219, 0.1208, 0.5443], ["Hf", 0.6955, 0.0436, 0.8146], ["Zn", 0.4022, 0.5938, 0.1852], ["Hf", 0.3237, 0.6764, 0.6489], ["O", 0.4126, 0.2647, 0.1224], ["O", 0.5217, 0.7924, 0.3988], ["O", 0.2364, 0.2883, 0.7196], ["O", 0.5459, 0.5289, 0.2557], ["Zn", 0.5295, 0.8961, 0.548], ["O", 0.0133, 0.2148, 0.94], ["O", 0.3214, 0.6649, 0.4653], ["Hf", 0.8323, 0.354, 0.6679], ["Zn", 0.0416, 0.5584, 0.6156], ["O", 0.4804, 0.349, 0.8883], ["Hf", 0.5858, 0.1527, 0.531], ["Zn", 0.0164, 0.825, 0.4284], ["O", 0.6736, 0.6949, 0.1469], ["O", 0.225, 0.8203, 0.6855], ["O", 0.8457, 0.3777, 0.108], ["Zn", 0.0548, 0.3589, 0.853], ["O", 0.2642, 0.0184, 0.7763], ["O", 0.5055, 0.1052, 0.8763], ["O", 0.9956, 0.8788, 0.594], ["O", 0.4059, 0.5399, 0.0203], ["O", 0.6874, 0.4755, 0.7375], ["O", 0.4518, 0.2414, 0.6407], ["O", 0.0209, 0.3886, 0.6839], ["O", 0.1562, 0.3119, 0.1132], ["Hf", 0.9096, 0.7942, 0.7416], ["Hf", 0.2013, 0.8493, 0.1515], ["Hf", 0.6077, 0.637, 0.6946], ["Zn", 0.3533, 0.3304, 0.5212], ["O", 0.0055, 0.6423, 0.7634], ["O", 0.0406, 0.0964, 0.6862], ["O", 0.1238, 0.7559, 0.0033], ["O", 0.7135, 0.1705, 0.9653], ["O", 0.633, 0.5944, 0.515], ["O", 0.8176, 0.7845, 0.3854], ["O", 0.5931, 0.2177, 0.3483], ["Hf", 0.4837, 0.3489, 0.2735], ["Hf", 0.3562, 0.1668, 0.7875], ["O", 0.794, 0.1757, 0.7294], ["O", 0.4731, 0.4247, 0.4436], ["Hf", 0.3065, 0.3816, 0.0338], ["Zn", 0.6571, 0.4323, 0.464], ["Zn", 0.4843, 0.9636, 0.0004], ["Zn", 0.4869, 0.6087, 0.4238], ["Zn", 0.5567, 0.5019, 0.9283], ["Zn", 0.7519, 0.2662, 0.2472], ["O", 0.1069, 0.4977, 0.2886], ["O", 0.0259, 0.6385, 0.457]]}, "structure_after_r2scan": {"lattice_angstrom": [[11.262, -0.145, 0.101], [-0.145, 11.255, 0.023], [0.101, 0.023, 11.424]], "sites_fractional": [["O", 0.2837, 0.2251, 0.9402], ["Hf", 0.2783, 0.0663, 0.3779], ["O", 0.6705, 0.3054, 0.5785], ["O", 0.2847, 0.6953, 0.8354], ["Hf", 0.7573, 0.0134, 0.0893], ["O", 0.8737, 0.3925, 0.846], ["Hf", 0.7242, 0.5156, 0.1655], ["Zn", 0.1829, 0.6308, 0.354], ["O", 0.873, 0.8841, 0.1268], ["Hf", 0.8777, 0.06, 0.5878], ["O", 0.7626, 0.4149, 0.3321], ["O", 0.5719, 0.6753, 0.8684], ["O", 0.2955, 0.7084, 0.223], ["Zn", 0.9845, 0.07, 0.8498], ["O", 0.7721, 0.7083, 0.6671], ["O", 0.2071, 0.9103, 0.4581], ["O", 0.9935, 0.3168, 0.3203], ["O", 0.5756, 0.0249, 0.6657], ["Zn", 0.7971, 0.9564, 0.3674], ["Zn", 0.9619, 0.8448, 0.9895], ["O", 0.1664, 0.9817, 0.0271], ["O", 0.6788, 0.9487, 0.2494], ["O", 0.3221, 0.4337, 0.2218], ["O", 0.6426, 0.9187, 0.9591], ["O", 0.9236, 0.2365, 0.5496], ["Hf", 0.9379, 0.4832, 0.3703], ["Zn", 0.8527, 0.2807, 0.9819], ["Zn", 0.1467, 0.1503, 0.0309], ["Hf", 0.1546, 0.9669, 0.6222], ["Hf", 0.2199, 0.867, 0.8718], ["O", 0.8451, 0.7302, 0.9057], ["Zn", 0.9731, 0.1417, 0.3038], ["O", 0.7038, 0.5216, 0.993], ["Hf", 0.1003, 0.2572, 0.5993], ["Zn", 0.6497, 0.7779, 0.2843], ["O", 0.5578, 0.0767, 0.1158], ["O", 0.1847, 0.3589, 0.4772], ["Zn", 0.2836, 0.449, 0.7584], ["O", 0.1844, 0.4594, 0.9106], ["Zn", 0.545, 0.0498, 0.2857], ["O", 0.3571, 0.8501, 0.9996], ["O", 0.4587, 0.0346, 0.4437], ["O", 0.0476, 0.8974, 0.8247], ["Zn", 0.6881, 0.7484, 0.984], ["O", 0.3201, 0.9499, 0.2475], ["Zn", 0.416, 0.6966, 0.9398], ["O", 0.6302, 0.3369, 0.145], ["Zn", 0.0175, 0.4126, 0.1436], ["O", 0.4904, 0.7606, 0.6436], ["Hf", 0.5551, 0.2288, 0.0139], ["Zn", 0.1265, 0.6206, 0.8803], ["O", 0.1481, 0.1427, 0.2878], ["O", 0.4406, 0.5286, 0.7024], ["O", 0.8392, 0.1379, 0.1927], ["O", 0.8646, 0.4907, 0.5392], ["Zn", 0.5434, 0.375, 0.7073], ["Zn", 0.9046, 0.7569, 0.2319], ["O", 0.7279, 0.0601, 0.4898], ["O", 0.0743, 0.812, 0.2608], ["O", 0.2061, 0.5481, 0.6498], ["O", 0.346, 0.2395, 0.3536], ["O", 0.878, 0.5892, 0.2425], ["Hf", 0.1858, 0.3277, 0.3006], ["Zn", 0.3558, 0.8145, 0.3614], ["O", 0.9509, 0.0173, 0.4214], ["O", 0.8024, 0.944, 0.7125], ["O", 0.8513, 0.9981, 0.9287], ["Zn", 0.8288, 0.5529, 0.8772], ["Zn", 0.7977, 0.6621, 0.503], ["O", 0.2168, 0.1213, 0.5411], ["Hf", 0.6937, 0.0415, 0.8174], ["Zn", 0.4066, 0.5919, 0.1838], ["Hf", 0.323, 0.6789, 0.6447], ["O", 0.4158, 0.2689, 0.1183], ["O", 0.5225, 0.791, 0.396], ["O", 0.2341, 0.2872, 0.7205], ["O", 0.5492, 0.5265, 0.2516], ["Zn", 0.5289, 0.895, 0.5455], ["O", 0.014, 0.212, 0.9382], ["O", 0.32, 0.6665, 0.4628], ["Hf", 0.8294, 0.3521, 0.6722], ["Zn", 0.0403, 0.561, 0.6141], ["O", 0.4871, 0.3433, 0.8841], ["Hf", 0.5826, 0.1496, 0.5341], ["Zn", 0.0324, 0.8332, 0.4272], ["O", 0.6835, 0.6943, 0.1458], ["O", 0.233, 0.8257, 0.6817], ["O", 0.8641, 0.4009, 0.1], ["Zn", 0.0535, 0.3576, 0.8515], ["O", 0.2639, 0.0236, 0.7764], ["O", 0.5048, 0.1036, 0.881], ["O", 0.9924, 0.8782, 0.5937], ["O", 0.4054, 0.5389, 0.0189], ["O", 0.6876, 0.4746, 0.7372], ["O", 0.448, 0.2402, 0.6393], ["O", 0.0192, 0.3885, 0.6844], ["O", 0.1524, 0.3133, 0.1157], ["Hf", 0.908, 0.7942, 0.7432], ["Hf", 0.2051, 0.8475, 0.146], ["Hf", 0.6072, 0.6346, 0.6932], ["Zn", 0.3523, 0.3286, 0.5204], ["O", 0.004, 0.6434, 0.7622], ["O", 0.0364, 0.0969, 0.6854], ["O", 0.1211, 0.7553, 0.0008], ["O", 0.7193, 0.1688, 0.9667], ["O", 0.6313, 0.5937, 0.5158], ["O", 0.8114, 0.7824, 0.3846], ["O", 0.5905, 0.2147, 0.3511], ["Hf", 0.4847, 0.3468, 0.2717], ["Hf", 0.3583, 0.1718, 0.7927], ["O", 0.788, 0.1737, 0.7277], ["O", 0.473, 0.4241, 0.44], ["Hf", 0.3033, 0.3806, 0.0353], ["Zn", 0.6545, 0.4312, 0.4655], ["Zn", 0.4819, 0.9653, 0.0068], ["Zn", 0.4874, 0.6079, 0.423], ["Zn", 0.555, 0.5015, 0.9251], ["Zn", 0.7469, 0.2595, 0.2592], ["O", 0.104, 0.4986, 0.2744], ["O", 0.0313, 0.6357, 0.4535]]}, "run_times": ["r²SCAN and HSE06 on the channel's crystal in our DFT code (4 atoms): 11 s on 16 vCPUs (Intel Xeon).", "melt, quench and vibrations of the glass with PET-MAD, 6 runs (120 atoms): 1,424 to 3,411 s each on 4 vCPUs (AMD EPYC, Intel Xeon).", "r²SCAN relaxation of the glass in our DFT code, 6 runs (120 atoms): 256 to 557 s each on 16 vCPUs (AMD EPYC, Intel Xeon).", "levels of the glass in our DFT code, once with HSE06 and twice with dielectric-dependent PBE0, 6 runs (120 atoms): 662 to 1,218 s each on 16 vCPUs (AMD EPYC, Intel Xeon).", "melt and quench of the insulator on the channel with PET-MAD, 10 runs (297 atoms): 763 to 1,888 s each on 16 vCPUs (AMD EPYC, Intel Xeon).", "r²SCAN relaxation of the stack in our DFT code, 10 runs (387 atoms): 514 to 1,544 s each on 16 vCPUs (AMD EPYC, Intel Xeon)."]}